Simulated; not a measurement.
{"formula": "Zr2S3", "space_group": "C2/m", "property": "Raman spectrum", "method": {"name": "harmonic modes at Γ, from force constants by perturbation theory in r²SCAN", "program": "The DFT code, with our own scripts for the modes and their symmetries", "known_error": "In our tests on 8 metals, half of 23 measured Raman lines were met within 2.1%, but three were 13 to 15% off."}, "notes": ["Only a few kinds of bond are examined in naming a mode's motion, so it may also stretch others.", "The lines' areas aren't calculated.", "The k-points can move a metal's low modes far: in our tests a denser mesh raised one by half in one metal, and made a large imaginary one real in another.", "Wavevectors q are in the reciprocal axes of the conventional cell. After ≡ comes the shortest equivalent one."], "caution": "Some of these results are doubtful; see the notes after them.", "structure": {"cell": {"a": 6.296, "b": 10.891, "c": 6.34, "beta": 109.24}, "sites": [["Zr", "2a", 0, 0, 0], ["Zr", "2d", 0, 0.5, 0.5], ["Zr", "4g", 0, 0.3246, 0], ["S", "4i", 0.2506, 0, 0.7536], ["S", "8j", 0.2488, 0.3318, 0.7396]], "relaxed_in": "r²SCAN", "starting_structure": "a calculated one, made by putting other elements into a structure from the Materials Project or the Crystallography Open Database and relaxing it with the learned potential PET-OMat"}, "values": {"lines_allowed_by_symmetry": 12, "strongest_line_cm-1": null, "strongest_line_percent_of_area": null, "strongest_line_efficiency_1e-9_per_cm_per_sr": null, "total_efficiency_1e-9_per_cm_per_sr": null, "lines": [{"frequency_cm-1": 86, "symmetry": "Bg", "kinetic_energy_and_motion": "Zr 86%"}, {"frequency_cm-1": 137, "symmetry": "Ag", "kinetic_energy_and_motion": "Zr 84%, S 16%"}, {"frequency_cm-1": 147, "symmetry": "Bg", "kinetic_energy_and_motion": "Zr 85%"}, {"frequency_cm-1": 239, "symmetry": "Bg", "kinetic_energy_and_motion": "S 95%"}, {"frequency_cm-1": 240, "symmetry": "Ag", "kinetic_energy_and_motion": "S 96%"}, {"frequency_cm-1": 256, "symmetry": "Bg", "kinetic_energy_and_motion": "S 95%"}, {"frequency_cm-1": 269, "symmetry": "Bg", "kinetic_energy_and_motion": "S 87%; stretches Zr–S"}, {"frequency_cm-1": 278, "symmetry": "Ag", "kinetic_energy_and_motion": "S 94%"}, {"frequency_cm-1": 291, "symmetry": "Ag", "kinetic_energy_and_motion": "S 96%"}, {"frequency_cm-1": 349, "symmetry": "Ag", "kinetic_energy_and_motion": "S 100%; stretches Zr–S"}, {"frequency_cm-1": 353, "symmetry": "Bg", "kinetic_energy_and_motion": "S 95%; stretches Zr–S"}, {"frequency_cm-1": 380, "symmetry": "Ag", "kinetic_energy_and_motion": "S 98%; stretches Zr–S"}], "optical_modes_by_where_symmetry_allows_them": {"Raman": "6Ag + 6Bg", "infrared": "6Au + 9Bu"}}, "ground_state": {"method": "r²SCAN", "program": "dft", "energy_above_hull_meV_per_atom": 0, "magnetic_order": "none"}, "notes_on_the_results": {"notes": ["In r²SCAN the crystal has no gap, so any laser would be in resonance.", "Its harmonic spectrum, by frozen waves, has a mode of 72i cm⁻¹ at the zone-boundary point q = (1, 0, 0) ≡ (0, 1, 0), so the crystal may distort at 0 K, and all of this is for the undistorted structure.", "The remaining notes are on the crystal's structure and ground state.", "Learned potentials relaxed some other structures of this formula and put them higher, and DFT didn't calculate them, so one may still be lower."]}, "run_times": {"this_property": ["r²SCAN DFPT Γ-point phonons with their ground state (10 atoms, 8×8×8 k-mesh): 14 min on 16 vCPUs (AMD EPYC)."]}}